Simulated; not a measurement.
{"material": "amorphous SiO₂/largely crystalline HfO₂ with an oxide layer of 75% Be and 25% Tb", "family": "dipole layers between amorphous silica and largely crystalline hafnia", "design": {"dopant": "Be", "codopant": "Tb", "share": 25}, "added_cations_1e14_per_cm2": {"Be": 5.44, "Tb": 1.81}, "method": "Learned potentials made this structure. NEP89 quenched the two films, and PET-MAD relaxed them, and then, with every mass set to 25 u, melted the middle of the stack at 5000 K, held it at 3200 K for 4.5 ps, cooled it to 1400 K in 9 ps and then to 100 K, and relaxed it. r²SCAN in our DFT code at 500 eV (PAW, Γ point, dipole correction) then relaxed it for up to 12 steps, towards 0.12 eV/Å. Atoms tagged 0 stayed where the potentials put them, and those tagged 2 moved as one body. The undoped stacks' and crystalline oxides' values were calculated beforehand in our DFT code, with the same PAW files. A threshold shift is the vacuum step of a blank, which is the same stack with a layer of HfO₂, less this stack's. The learned potential is poor for open 4f shells, so it melted Y in place of Tb, and only the DFT relaxation tells the two apart. There Tb is trivalent, with its 4f electrons held in the core, so their levels are left out of the gap.", "check_against_measurements": "This method missed its check: for six elements, differences between mean shifts were 0.32 V off, where 0.25 was allowed and predicting no change gives 0.44. That supports a large change's direction, and not its size. The other quantities are unchecked. No measured shift was compared for Be. No measured shift was compared for Tb.", "limits": "There is no silicon channel, gate metal or fixed charge, and the layer was put at the interface by hand. The potentials have no explicit long-range electrostatics. PET-MAD's energies favour large dipoles more than r²SCAN's do, so it probably exaggerates differences between layers. The slab's free faces can set its gap. The melt's height is fixed by an assumed volume for each oxide, which the added thickness mostly repeats.", "note": "This is one small glass. Its step scatters from glass to glass by 0.6 to 1.2 V, depending on the layer, so only the mean of many is a prediction. A state's shares are as our DFT code divides it among the atoms, and another division would give other shares.", "caution": "Some of these results are doubtful; see the notes after them.", "zero_of_the_shifts": "The blank only adds HfO₂ to HfO₂, which should shift nothing, yet its vacuum step lies 0.26 ± 0.05 V from that of the stack with no layer, for an unknown cause. So the zero of these shifts is unsure by about that much, and those from the blank were mostly more negative than the measured ones. This layer's mean shift is negative from the blank and positive from the stack with no layer, so the calculation doesn't show which way it moves a threshold.", "threshold_shift_of_all_cells_V": {"mean": -0.131, "standard_error": 0.073, "cells": 128, "mean_from_the_stack_with_no_layer": 0.133}, "r2SCAN": {"vacuum_step_hafnia_less_silica_eV": -1.993, "slab_gap_eV": 4.39, "highest_filled_state_shares": {"O": 0.96, "Si": 0.04, "Hf": 0.0, "Tb": 0.0, "Be": 0.0}, "lowest_empty_state_shares": {"O": 0.4, "Si": 0.0, "Hf": 0.6, "Tb": 0.0, "Be": 0.0}, "threshold_shift_V": -0.393, "largest_force_left_eV_per_angstrom": 0.113, "dopants": {"Be": {"effective_coordination_number": 2.97, "oxygen_bond_angstrom": 1.556, "share_of_its_oxygens_on_Si": 0.31, "share_of_its_oxygens_on_Hf": 0.69}, "Tb": {"effective_coordination_number": 5.03, "oxygen_bond_angstrom": 2.295, "share_of_its_oxygens_on_Si": 0.5, "share_of_its_oxygens_on_Hf": 0.62}}, "Si_O_Si_bridges": 43, "oxygens_on_one_Si": 11, "O_O_bonds": 0}, "structure_from_the_learned_potentials": {"cell_angstrom": [10.5, 10.5, 28.0], "elements": "O Si Si Si O O O Si O O O Si Si O Si O Si Si Si O Si O O Si O O O Si Si O O O O O Si O O Si O O Si O O O O Si O O Si O O O O Si O Si O O O Si Si O O Si O O O O O O O O Hf O O Hf O O O O Hf O O Hf Hf O Hf O O O Hf O Hf O O O O O Hf O Hf O O O Hf O O Hf O O Hf Hf O O Hf O O O O Hf Hf O O O O Hf O Hf O O Hf O O O Hf O O O Hf O Hf O O Hf Tb O O Be Be O Be Tb O Be O O O Be O O Be", "tags": "11100011111001000110111001011001110001011000001100101011000001110010000121212211121221122211111221212111221211112122221122111122221211222222112111111111111111111", "positions_angstrom": [[3.868, 2.504, 11.77], [4.234, 4.06, 11.485], [6.437, 7.312, 9.21], [1.159, 3.825, 6.012], [6.919, 7.622, 6.028], [6.469, 1.469, 6.249], [10.248, 4.31, 10.044], [10.009, 4.751, 11.624], [1.407, 10.483, 10.734], [7.446, 9.695, 10.722], [0.998, 8.707, 12.703], [8.874, 3.632, 6.338], [10.361, 4.846, 8.513], [6.313, 9.368, 12.9], [3.841, 4.795, 5.816], [1.033, 4.197, 7.599], [7.846, 0.888, 6.927], [8.108, 0.526, 10.081], [4.266, 9.358, 10.078], [4.77, 3.497, 5.417], [7.184, 3.802, 15.299], [9.693, 0.806, 10.105], [6.9, 6.748, 12.867], [8.081, 8.376, 6.912], [1.217, 0.791, 8.249], [0.097, 3.56, 12.631], [1.856, 8.238, 7.43], [5.943, 7.886, 13.531], [0.457, 0.014, 9.448], [8.982, 2.022, 6.631], [10.392, 9.069, 8.882], [5.754, 4.57, 11.75], [7.095, 6.275, 10.244], [7.487, 2.258, 14.815], [2.26, 1.358, 7.146], [3.602, 4.779, 7.415], [3.718, 9.927, 8.639], [6.345, 0.086, 11.72], [2.317, 4.683, 5.224], [7.4, 1.42, 11.334], [3.932, 1.425, 12.969], [7.567, 8.204, 8.471], [1.594, 2.268, 5.998], [10.159, 4.002, 5.386], [4.715, 6.122, 5.494], [6.066, 3.047, 6.3], [3.302, 4.897, 12.555], [3.146, 8.715, 11.049], [0.318, 7.854, 7.905], [0.245, 6.421, 8.679], [4.996, 0.113, 10.793], [8.157, 9.908, 6.371], [3.4, 2.263, 14.275], [4.162, 3.597, 8.358], [5.55, 1.035, 13.086], [7.017, 5.589, 11.716], [7.372, 3.883, 5.776], [3.384, 2.216, 7.958], [7.768, 0.681, 8.512], [3.17, 9.232, 7.263], [5.41, 7.195, 6.504], [3.996, 4.13, 9.873], [8.515, 4.686, 15.073], [2.07, 9.582, 11.912], [5.585, 6.609, 8.019], [2.811, 0.039, 6.37], [5.328, 8.169, 9.974], [9.612, 7.793, 6.784], [8.996, 4.578, 7.66], [4.389, 8.449, 6.572], [5.712, 3.369, 7.872], [8.379, 4.731, 11.917], [4.24, 10.497, 22.348], [10.033, 8.493, 15.946], [5.713, 10.498, 20.963], [3.251, 0.104, 18.679], [2.948, 8.755, 22.72], [8.233, 6.996, 20.768], [5.857, 4.519, 14.709], [7.066, 8.607, 19.028], [0.548, 1.958, 17.18], [8.236, 3.497, 20.77], [1.927, 0.149, 17.1], [4.241, 3.498, 22.35], [6.825, 5.25, 21.254], [4.747, 6.895, 16.944], [9.41, 6.451, 15.519], [5.708, 6.999, 20.96], [0.142, 1.747, 22.771], [0.141, 8.749, 22.773], [6.614, 0.175, 14.857], [1.737, 5.451, 19.147], [7.779, 3.425, 18.59], [7.213, 1.594, 19.114], [4.165, 5.101, 18.428], [2.987, 10.499, 20.762], [5.388, 8.746, 22.776], [1.912, 8.748, 19.12], [9.493, 3.497, 22.351], [0.736, 5.769, 15.108], [1.574, 5.252, 21.249], [1.658, 1.798, 19.076], [9.969, 5.921, 17.648], [4.243, 1.758, 18.784], [1.578, 1.75, 21.247], [0.457, 7.001, 20.958], [9.37, 7.612, 13.836], [6.828, 1.748, 21.256], [3.844, 3.188, 16.617], [9.891, 0.324, 17.593], [6.083, 8.374, 17.148], [8.554, 6.917, 18.695], [5.713, 3.499, 20.964], [7.309, 5.312, 19.167], [1.577, 8.75, 21.246], [0.462, 10.5, 20.957], [0.139, 5.249, 22.773], [5.386, 5.249, 22.776], [1.99, 7.321, 16.953], [3.078, 3.398, 18.612], [9.49, 6.998, 22.35], [8.239, 10.492, 20.77], [7.693, 7.078, 16.888], [0.406, 2.251, 15.165], [5.015, 0.794, 15.757], [8.235, 10.339, 18.588], [2.985, 3.5, 20.766], [9.495, 10.496, 22.349], [8.199, 5.25, 22.724], [8.202, 1.75, 22.725], [0.641, 9.07, 17.481], [2.945, 5.254, 22.72], [4.465, 7.32, 13.476], [9.621, 8.66, 18.793], [6.826, 8.748, 21.253], [2.981, 7.008, 20.764], [0.46, 3.5, 20.958], [2.949, 1.751, 22.719], [4.238, 7.0, 22.349], [5.389, 1.748, 22.776], [3.239, 7.048, 18.531], [6.248, 8.504, 15.068], [8.199, 8.748, 22.726], [4.792, 4.937, 16.378], [1.721, 3.906, 14.189], [0.161, 6.153, 11.997], [4.402, 8.949, 18.325], [9.414, 9.013, 14.564], [0.029, 7.478, 12.742], [1.437, 3.825, 17.316], [3.784, 5.988, 13.583], [9.36, 1.922, 13.679], [3.231, 5.561, 15.074], [4.107, 1.994, 15.645], [2.917, 0.163, 12.823], [6.697, 3.834, 16.899], [8.713, 10.389, 14.27], [2.013, 6.378, 15.712], [9.456, 2.977, 17.847], [7.171, 10.15, 16.87], [0.75, 5.07, 18.006]]}, "structure_after_r2SCAN": {"cell_angstrom": [10.5, 10.5, 28.0], "elements": "O Si Si Si O O O Si O O O Si Si O Si O Si Si Si O Si O O Si O O O Si Si O O O O O Si O O Si O O Si O O O O Si O O Si O O O O Si O Si O O O Si Si O O Si O O O O O O O O Hf O O Hf O O O O Hf O O Hf Hf O Hf O O O Hf O Hf O O O O O Hf O Hf O O O Hf O O Hf O O Hf Hf O O Hf O O O O Hf Hf O O O O Hf O Hf O O Hf O O O Hf O O O Hf O Hf O O Hf Tb O O Be Be O Be Tb O Be O O O Be O O Be", "tags": "11100011111001000110111001011001110001011000001100101011000001110010000121212211121221122211111221212111221211112122221122111122221211222222112111111111111111111", "positions_angstrom": [[3.928, 2.408, 11.691], [4.304, 3.966, 11.431], [6.47, 7.272, 9.195], [1.159, 3.825, 6.012], [6.919, 7.622, 6.028], [6.469, 1.469, 6.249], [10.281, 4.218, 9.99], [10.092, 4.678, 11.554], [1.432, 10.443, 10.735], [7.528, 9.665, 10.679], [1.066, 8.631, 12.665], [8.874, 3.632, 6.338], [10.361, 4.846, 8.513], [6.334, 9.276, 12.783], [3.841, 4.795, 5.816], [1.033, 4.197, 7.599], [7.846, 0.888, 6.927], [8.163, 0.514, 10.056], [4.31, 9.308, 10.034], [4.77, 3.497, 5.417], [7.396, 3.657, 15.08], [9.74, 0.815, 10.116], [6.943, 6.636, 12.756], [8.081, 8.376, 6.912], [1.217, 0.791, 8.249], [0.212, 3.488, 12.518], [1.856, 8.238, 7.43], [5.996, 7.785, 13.392], [0.486, -0.0, 9.445], [8.982, 2.022, 6.631], [10.392, 9.069, 8.882], [5.844, 4.43, 11.645], [7.153, 6.19, 10.164], [7.654, 2.105, 14.614], [2.26, 1.358, 7.146], [3.602, 4.779, 7.415], [3.718, 9.927, 8.639], [6.398, 0.026, 11.645], [2.317, 4.683, 5.224], [7.458, 1.383, 11.31], [4.026, 1.316, 12.875], [7.567, 8.204, 8.471], [1.594, 2.268, 5.998], [10.159, 4.002, 5.386], [4.715, 6.122, 5.494], [6.066, 3.047, 6.3], [3.383, 4.801, 12.489], [3.17, 8.643, 10.966], [0.318, 7.854, 7.905], [0.245, 6.421, 8.679], [5.047, 0.07, 10.728], [8.157, 9.908, 6.371], [3.535, 2.122, 14.206], [4.162, 3.597, 8.358], [5.641, 0.955, 13.002], [7.087, 5.472, 11.619], [7.372, 3.883, 5.776], [3.384, 2.216, 7.958], [7.768, 0.681, 8.512], [3.17, 9.232, 7.263], [5.41, 7.195, 6.504], [3.974, 4.126, 9.858], [8.736, 4.524, 14.854], [2.129, 9.501, 11.858], [5.585, 6.609, 8.019], [2.811, 0.039, 6.37], [5.384, 8.126, 9.997], [9.612, 7.793, 6.784], [8.996, 4.578, 7.66], [4.389, 8.449, 6.572], [5.712, 3.369, 7.872], [8.462, 4.648, 11.853], [4.495, 10.319, 22.093], [10.256, 8.365, 15.696], [5.968, 10.32, 20.708], [3.489, -0.046, 18.417], [3.203, 8.577, 22.465], [8.488, 6.819, 20.513], [6.069, 4.386, 14.509], [7.312, 8.433, 18.806], [0.765, 1.779, 16.903], [8.491, 3.32, 20.515], [2.158, -0.006, 16.839], [4.495, 3.32, 22.095], [7.08, 5.073, 20.999], [4.997, 6.729, 16.776], [9.572, 6.32, 15.286], [5.963, 6.821, 20.706], [0.396, 1.569, 22.516], [0.396, 8.571, 22.518], [6.767, 0.036, 14.707], [1.945, 5.219, 18.88], [8.036, 3.252, 18.35], [7.472, 1.425, 18.866], [4.386, 4.943, 18.238], [3.242, 10.321, 20.507], [5.643, 8.569, 22.521], [2.142, 8.599, 18.878], [9.747, 3.32, 22.096], [0.925, 5.698, 14.877], [1.829, 5.074, 20.994], [1.884, 1.643, 18.813], [10.201, 5.752, 17.404], [4.465, 1.599, 18.598], [1.833, 1.572, 20.992], [0.711, 6.823, 20.703], [9.426, 7.484, 13.635], [7.083, 1.57, 21.001], [4.135, 3.022, 16.465], [10.122, 0.168, 17.366], [6.301, 8.223, 16.961], [8.802, 6.745, 18.449], [5.967, 3.321, 20.708], [7.564, 5.142, 18.921], [1.832, 8.572, 20.991], [0.716, 10.322, 20.702], [0.394, 5.071, 22.518], [5.641, 5.071, 22.521], [2.213, 7.186, 16.738], [3.292, 3.24, 18.367], [9.745, 6.821, 22.095], [8.493, 10.314, 20.515], [7.925, 6.93, 16.651], [0.539, 2.028, 14.912], [5.16, 0.575, 15.668], [8.477, 10.17, 18.351], [3.24, 3.322, 20.511], [9.75, 10.318, 22.094], [8.454, 5.073, 22.469], [8.456, 1.572, 22.47], [0.877, 8.915, 17.224], [3.2, 5.076, 22.465], [4.51, 7.238, 13.357], [9.859, 8.491, 18.53], [7.081, 8.57, 20.998], [3.236, 6.83, 20.509], [0.715, 3.323, 20.703], [3.204, 1.573, 22.464], [4.492, 6.822, 22.094], [5.644, 1.57, 22.521], [3.476, 6.899, 18.3], [6.38, 8.364, 14.912], [8.454, 8.57, 22.471], [5.03, 4.778, 16.194], [1.84, 3.759, 14.089], [0.271, 6.078, 11.854], [4.631, 8.782, 18.132], [9.572, 8.885, 14.348], [0.127, 7.382, 12.601], [1.671, 3.659, 16.958], [3.882, 5.882, 13.49], [9.475, 1.758, 13.391], [3.426, 5.407, 14.974], [4.308, 1.812, 15.518], [3.014, 0.05, 12.764], [6.943, 3.682, 16.683], [8.831, 10.229, 14.053], [2.204, 6.251, 15.513], [9.716, 2.835, 17.613], [7.4, 9.988, 16.662], [0.971, 4.873, 17.713]]}, "notes_on_the_results": {"known_limit": "Where our DFT code holds a lanthanide's 4f shell in the core, it uses pslibrary's PAW files with an added f projector. That projector was set by agreement with VASP, so a repeat in VASP isn't wholly independent. "}, "run_times": ["melt and quench of 2 cells with the learned potential PET-MAD, 64 runs (161 atoms): 2,638 to 6,477 s each on 4 vCPUs (AMD EPYC, Intel Xeon).", "r²SCAN relaxation in our DFT code, 128 runs (161 atoms): 132 to 972 s each on 16 vCPUs (AMD EPYC, Intel Xeon).", "HSE06 single point in our DFT code, 4 runs (161 atoms): 801 to 875 s each on 16 vCPUs (AMD EPYC, Intel Xeon)."]}